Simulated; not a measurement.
{"formula": "SrRuSi", "space_group": "P4/nmm", "property": "band gap", "method": {"name": "HSE06, without phonons or spin–orbit coupling", "program": "dft", "known_error": "In our tests HSE06 closed several narrow gaps, of up to 0.3 eV, and an optical one of 0.75 eV. A zero can also be false where the real crystal has a lower symmetry."}, "structure": {"origin_choice": 2, "cell": {"a": 4.251, "c": 8.473}, "sites": [["Sr", "2c", 0.25, 0.25, 0.29], ["Ru", "2a", 0.75, 0.25, 0], ["Si", "2c", 0.25, 0.25, 0.8775]], "relaxed_in": "r²SCAN", "starting_structure": "a calculated one, made by putting other elements into a structure from the Materials Project or the Crystallography Open Database and relaxing it with the learned potential PET-OMat"}, "values": {"band_gap_eV": 0.0}, "ground_state": {"method": "r²SCAN", "program": "dft", "energy_above_hull_meV_per_atom": 0, "band_gap_eV": 0.0, "magnetic_order": "none"}, "notes_on_the_results": {"notes": ["The valence and conduction bands overlap, by at least 0.10 eV."]}, "run_times": {"this_property": ["HSE06 single point with band energies (6 atoms, 128 k-points, bands at 7 k-points): 69 s on 16 vCPUs (AMD EPYC)."]}}